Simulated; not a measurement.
{"formula": "V3O4F2", "space_group": "Pc", "property": "relaxed structure and formation energy", "method": {"name": "r²SCAN+U (U = 1 eV on V)", "program": "dft", "known_error": "On oxides and halides with a U in our tests, it missed measured formation enthalpies by 0.03 eV per atom and volumes by 1% on average. Its competing phases and elements may have used any of our builds. Put on one zero, their energies agreed within 0.13 meV per atom in nine of ten, but about one magnetic run in fifty ended in another state."}, "notes": ["A learned potential took the relaxation's first steps, and DFT finished it. No distortion of lower symmetry was looked for, except any that an order of spins or orbitals brings, so the crystal may be unstable against one.", "The hull is built from a list of measured and predicted phases of these elements, in the same method. Most of those were relaxed by a learned potential and then loosely by DFT, which in a few left the potential's cell as it was.", "The energies of the metals with a U, and of O₂, F₂ and Cl₂, each have a shift that is fitted to measured formation enthalpies.", "In our tests on fluorides of Cr and Co, the method favoured the metal's higher valence by about 0.2 eV per metal atom, which bears on the energy above the hull.", "A label such as V1 counts that element's sites, in the structure's order.", "The formation energy is relative to V's fitted energy, O₂'s fitted energy and F₂'s fitted energy.", "In our tests on oxides, the gap in r²SCAN with a U missed measured ones by 0.5 eV on average, and was about as often too wide as too narrow.", "r²SCAN+U can choose the wrong magnetic order, or give one to a crystal that really has none."], "caution": "Some of these results are doubtful; see the notes after them.", "values": {"formation_energy_eV_per_atom": -2.722, "energy_above_hull_meV_per_atom": 7, "band_gap_eV": 0.45, "gap_is_direct": false, "least_direct_gap_eV": 0.5, "density_g_per_cm3": 4.43, "volume_Å3_per_atom": 10.62, "magnetic_order": "ferromagnetic", "kind_of_order_is_decided_in_this_method": true, "net_moment_μB_per_formula_unit": 5.0, "dimensions_of_bonding": 3, "is_polar": false, "nearest_neighbours_Å": {"V–O": 1.74, "V–F": 2.07}, "neighbours": {"V1": "4 O at 1.74 to 1.96 Å and 2 F at 2.10 and 2.15 Å [VO₄F₂ octahedron, uneven bonds, angles 77 to 102°]", "V2": "4 O at 1.86 to 2.02 Å and 2 F at 2.07 and 2.09 Å [VO₄F₂ octahedron, angles 79 to 103°]", "V3": "4 O at 1.94 to 2.02 Å and 2 F at 2.07 Å [VO₄F₂ octahedron, angles 78 to 104°]", "O1": "3 V (1 at 1.74 and 2 at 2.02 Å)", "O2 and O3": "3 V at 1.85 to 2.00 Å", "O4": "3 V (1 at 1.86, 1 at 1.94 and 1 at 1.95 Å)", "F1 and F2": "3 V at 2.07 to 2.15 Å"}, "shortest_distances_of_other_pairs_Å": {"V–V": 2.91}, "lowest_mixture_of_other_formulas": [{"formula": "V2O3F", "space_group": "Imma", "share_of_atoms": 0.667, "formation_energy_eV_per_atom": -2.67, "structure_is_from": "the Materials Project"}, {"formula": "VOF", "space_group": "Pmn2_1", "share_of_atoms": 0.333, "formation_energy_eV_per_atom": -2.847, "structure_is_from": "our own calculations"}], "energy_above_that_mixture_meV_per_atom": 7}, "structure": {"cell": {"a": 4.561, "b": 4.582, "c": 10.239, "beta": 116.73}, "sites": [["V", "2a", 0, 0.2237, 0], ["V", "2a", 0.2332, 0.2706, 0.3145], ["V", "2a", 0.6183, 0.2533, 0.6597], ["O", "2a", 0.2418, 0.0589, 0.4894], ["O", "2a", 0.2997, 0.448, 0.1511], ["O", "2a", 0.9097, 0.0648, 0.1555], ["O", "2a", 0.9726, 0.4316, 0.8285], ["F", "2a", 0.5792, 0.0426, 0.8296], ["F", "2a", 0.6408, 0.4563, 0.484]], "relaxed_in": "r²SCAN+U (U = 1 eV on V)", "before_relaxation": {"source": "a calculated one from the Materials Project", "space_group": "Pc", "cell": {"a": 4.677, "b": 4.668, "c": 10.325, "beta": 116.53}, "sites": [["V", "2a", 0, 0.2226, 0], ["V", "2a", 0.2412, 0.2725, 0.3141], ["V", "2a", 0.6215, 0.2518, 0.6575], ["O", "2a", 0.2431, 0.0565, 0.4871], ["O", "2a", 0.3041, 0.4471, 0.1501], ["O", "2a", 0.9066, 0.0582, 0.1507], ["O", "2a", 0.9691, 0.4326, 0.8273], ["F", "2a", 0.5816, 0.0424, 0.8278], ["F", "2a", 0.6452, 0.4635, 0.4841]]}}, "notes_on_the_results": {"notes": ["The crystal's structure is within 0.1 Å of space group P2_1/c.", "Through its 4 O and 2 F, each V shares edges with 2 V, and corners with 8 V (V–O/F–V 123 to 135°).", "Another structure of this formula, one from the Materials Project in space group Pmn2_1, lies 5 meV per atom below the crystal. That structure has a formation energy of −2.728 eV per atom and 10.5 Å³ per atom, and is listed with 18 atoms in its primitive cell. On its own mesh of k-points, that structure's gap is 0.2 eV in r²SCAN+U (a full calculation may find another magnetic order, and a gap that differs by about 1 eV).", "The gap depends on the magnetic order: on the k-points of the final runs in r²SCAN+U, an order with opposed spins at +10.7 meV per V has a gap about 0.4 eV wider than the given order's.", "Occupations of the d shells' natural orbitals, out of 1 for each spin, with U = 1 eV on V: V1, majority 0.98, 0.37, 0.35, 0.29, 0.26 and minority 0.27, 0.25, 0.16 × 2, 0.09; V2, majority 0.97, 0.87, 0.29, 0.24, 0.17 and minority 0.21, 0.20, 0.11, 0.09, 0.07; V3, majority 0.98, 0.97, 0.31, 0.20, 0.17 and minority 0.22, 0.15, 0.10, 0.06, 0.05.", "The electrons with a U may settle in several states, and this is the lowest that a search found in this cell.", "The band gap is indirect, from a point near k = (0.31, 0.25, −0.03) to the zone-boundary point k = (0.5, 0, −1). Both edges of the gap belong to the majority spin. The least direct gap within one spin lies at the zone-boundary point k = (0.5, 0, −1). Here k is in the reciprocal axes of the conventional cell."]}, "run_times": {"relaxation_and_ground_state": ["The learned potential PET-OMat, first guess at the structure, which DFT may not use (18 atoms): 9 s on 4 vCPUs (AMD EPYC).", "r²SCAN+U single point, 9 runs (18 atoms): from 7 s (64 k-points, light settings) to 43 s (48 k-points, spin-polarised) on 4 vCPUs (AMD EPYC), summing to 3.9 min.", "r²SCAN+U single point, 31 runs (spin-polarised): from 12 s (36 atoms, 32 k-points, light settings) to 53 s (18 atoms, 192 k-points) on 16 vCPUs (AMD EPYC), summing to 10 min.", "r²SCAN+U search for the lowest filling of the orbitals, 2 runs (18 atoms, 18 k-points, spin-polarised, light settings): 29 s to 2.9 min each on 4 vCPUs (AMD EPYC).", "r²SCAN+U relaxation, 8 runs (spin-polarised): from 31 s (18 atoms, 100 k-points, 10 steps) to 2.2 min (36 atoms, 60 k-points, 13 steps) on 16 vCPUs (AMD EPYC), summing to 9.3 min.", "r²SCAN+U single point with band energies, 3 runs (18 atoms, 192 k-points, spin-polarised): from 24 s (bands at 17 k-points) to 48 s (bands at 196 k-points) on 16 vCPUs (AMD EPYC), summing to 1.7 min.", "Together these used 6.2 vCPU-hours."]}}